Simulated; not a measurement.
{"formula": "NdCuAl", "space_group": "P-62m", "property": "optical response and colour of a metal", "method": {"name": "r²SCAN", "program": "our DFT code", "known_error": "In our tests on 21 metals, its reflectance near 633 nm missed the measured one by 4 percentage points in the median, but by 19 to 28 in copper, TiN and AuAl₂, and in an earlier test by 38 in VN."}, "notes": ["The spectrum is that of independent particles, without local fields or spin–orbit coupling. The free electrons' damping isn't calculated, but taken as 0.1 eV. The transitions between bands are smeared by 0.1 eV, and their lifetimes, which would smooth peaks and dips, are left out.", "A reflectance is a flat surface's at normal incidence, and the colour is that of its mirror reflection in daylight. They and ε are means over polarisations. The film is free-standing and has that mean ε, and the sunlight is AM1.5G. The sphere is far smaller than the wavelength, and a value for a range is a mean over photon energy. The dip is the lowest clear local minimum from 390 to 750 nm, and its place is only rough.", "r²SCAN puts the filled d bands of Cu too high, so any transitions from them begin too low, in a true metal by some tenths of an eV. The 4f electrons of Nd are held in the core, so every transition from or to them is missing.", "The lowest plasmon is taken as the first energy at which ε₁ rises through zero with an ε₂ under 2, or under 5 if that zero is sharp. The strongest peak of energy loss can lie far higher. Over 8 eV ε₁ often grazes zero, so the plasmon can be many eV wide, and another zero could have counted. Its energy hasn't been tested against measurement.", "The remaining notes are on the crystal's structure and ground state.", "Nd is calculated as trivalent, with its 4f electrons held in the core, so their moment and levels are left out. Its PAW file is pslibrary's, regenerated with an added f projector that was set by agreement with VASP."], "caution": "The crystal's structure or ground state is in some doubt; see the notes after the results.", "values": {"unscreened_plasma_energy_of_free_electrons_eV": 2.74, "least_unscreened_plasma_energy_over_polarisations_eV": 2.38, "polarisation_of_plasmon_and_onset": "along c", "lowest_plasmon_eV": 13.6, "interband_onset_eV": null, "reflectance_percent": {"450 nm": 52, "550 nm": 55, "633 nm": 55, "650 nm": 55}, "permittivity_at_633_nm": {"ε1": 0.62, "ε2": 23}, "dip_in_reflectance": {"wavelength_nm": 400, "reflectance_percent": 48}, "interband_ε2": {"0.5 eV": 56, "0.75 eV": 40, "1 eV": 36, "1.25 eV": 33, "1.5 eV": 27, "2 eV": 22, "3 eV": 13, "5 eV": 8.2}, "colour_CIELAB": {"L*": 79, "a*": -1, "b*": 2, "C*": 2}, "sunlight_absorbed_by_an_opaque_piece_percent": 43, "daylight_through_a_10_nm_film_percent": 22, "width_of_hyperbolic_range_eV": 0.0, "absorption_of_a_small_sphere_in_water_um2_per_um3": {"400 to 700 nm": 15, "700 to 1350 nm": 5.1}, "mean_interband_ε2_from_800_to_2500_nm": 37}, "structure": {"cell": {"a": 7.222, "c": 4.074}, "sites": [["Nd", "3f", 0.4185, 0, 0], ["Cu", "1a", 0, 0, 0], ["Cu", "2d", "1/3", "2/3", 0.5], ["Al", "3g", 0.7738, 0, 0.5]], "relaxed_in": "r²SCAN", "starting_structure": "a calculated one from the Materials Project"}, "ground_state": {"method": "r²SCAN", "program": "our DFT code", "energy_above_hull_meV_per_atom": 0, "magnetic_order_without_4f_moments": "none"}, "notes_on_the_results": {"notes": ["The free electrons' plasma energy is 2.74 eV (2.4 across c and 3.3 along c). The plasmon is given for light polarised along c, where the crystal conducts best. That polarisation's ε₁ first rises through zero at 1.12 eV, but with an ε₂ of 18 that is too damped to count as a plasmon. The lowest zero that is sharp, or has little loss, is the plasmon at 13.60 eV.", "For light polarised along c, the ε₂ of the transitions between bands is already over 1 at 0.3 eV, the lowest energy that is looked at, so no onset is given. A clear window, in which it stays under 1 just above the plasmon, is looked for only where the plasmon lies under 5 eV.", "At 633 nm, by axis, ε is 1.0 + 22i across c and −0.22 + 24i along c.", "The absorption of a small sphere of it in water has no strong, clear peak between 0.5 and 5 eV, but rises to 65 μm² per μm³ by 5 eV. The sphere's plasmon needs ε₁ near −3.5 and a small ε₂.", "From 2.61 eV to 3.28 eV, ε₁ is negative for one polarisation and positive for another, and that is the widest of several such stretches. But to count as hyperbolic it has to be larger in size than ε₂ in both, and no such range is 0.05 eV wide. Within that stretch it comes nearest at 2.72 eV, where ε is −5.1 + 16i across c and 2.2 + 12i along c.", "The remaining notes are on the crystal's structure and ground state.", "Learned potentials relaxed some other structures of this formula and put them higher, and DFT didn't calculate them, so one may still be lower."]}, "run_times": {"this_property": ["Our DFT code, r²SCAN single point with independent-particle optics (9 atoms, 396 k-points, 68 empty bands): 13 min on 4 vCPUs (AMD EPYC)."]}}